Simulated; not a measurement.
{"formula": "ZnC2O4", "space_group": "P2_1/c", "property": "shifts of the vibrations at Γ with pressure", "method": {"name": "harmonic modes at Γ, from force constants by perturbation theory in r²SCAN, in cells with 2% less and more volume, with the shape and atoms relaxed", "program": "The DFT code, with our own scripts for the modes and their slopes", "known_error": "In our tests on 14 insulators without moments, half of 62 measured slopes, all under 10 cm⁻¹ per GPa, were met within 0.4, and nine in ten within 1.1."}, "notes": ["A Grüneisen parameter is −d ln ν/d ln V, and a slope is that times the frequency over the bulk modulus, both at zero pressure and 0 K.", "In our tests, two codes' Grüneisen parameters differed by up to 0.15 for lines above 170 cm⁻¹, and mostly by up to 0.4 for those from 90 to 150, and none under 90 was compared. For a line near 90 cm⁻¹ that pressure softens fast, they were −5.9 and −4.4.", "Polar modes are taken at their transverse frequencies.", "The cell's angles change too, so the axes' changes needn't add up to the volume's.", "The remaining notes are on the crystal's structure and ground state.", "The gap in r²SCAN is typically 20 to 30% too narrow, by our tests."], "values": {"highest_mode_slope_cm-1_per_GPa": 2.5, "highest_mode_gruneisen_parameter": 0.06, "least_gruneisen_parameter_of_modes_from_50_cm-1": -0.18, "modes": [{"frequency_cm-1": 60, "symmetry": "Bu", "allowed_in": "infrared", "gruneisen_parameter": 14.6, "slope_cm-1_per_GPa": 21.7, "kinetic_energy_and_motion": "Zn 68%, O 23%; stretches Zn–O"}, {"frequency_cm-1": 72, "symmetry": "Au", "allowed_in": "infrared", "gruneisen_parameter": 10.9, "slope_cm-1_per_GPa": 19.7, "kinetic_energy_and_motion": "Zn 82%; stretches Zn–O"}, {"frequency_cm-1": 92, "symmetry": "Ag", "allowed_in": "Raman", "gruneisen_parameter": 3.7, "slope_cm-1_per_GPa": 8.4, "kinetic_energy_and_motion": "O 89%; turns C₂O₄ groups"}, {"frequency_cm-1": 120, "symmetry": "Au", "allowed_in": "infrared", "gruneisen_parameter": 1.3, "slope_cm-1_per_GPa": 3.9, "kinetic_energy_and_motion": "Zn 60%, O 29%"}, {"frequency_cm-1": 159, "symmetry": "Bu", "allowed_in": "infrared", "gruneisen_parameter": 0.2, "slope_cm-1_per_GPa": 1.0, "kinetic_energy_and_motion": "Zn 82%"}, {"frequency_cm-1": 174, "symmetry": "Au", "allowed_in": "infrared", "gruneisen_parameter": 0.51, "slope_cm-1_per_GPa": 2.2, "kinetic_energy_and_motion": "Zn 65%, O 25%"}, {"frequency_cm-1": 208, "symmetry": "Bu", "allowed_in": "infrared", "gruneisen_parameter": 1.25, "slope_cm-1_per_GPa": 6.5, "kinetic_energy_and_motion": "O 75%, C 22%; shifts C₂O₄ groups"}, {"frequency_cm-1": 215, "symmetry": "Au", "allowed_in": "infrared", "gruneisen_parameter": 1.44, "slope_cm-1_per_GPa": 7.7, "kinetic_energy_and_motion": "O 98%; bends C₂O₄ groups"}, {"frequency_cm-1": 222, "symmetry": "Bg", "allowed_in": "Raman", "gruneisen_parameter": 0.83, "slope_cm-1_per_GPa": 4.6, "kinetic_energy_and_motion": "O 98%; turns C₂O₄ groups"}, {"frequency_cm-1": 228, "symmetry": "Ag", "allowed_in": "Raman", "gruneisen_parameter": 0.34, "slope_cm-1_per_GPa": 2.0, "kinetic_energy_and_motion": "O 100%; turns C₂O₄ groups"}, {"frequency_cm-1": 236, "symmetry": "Bg", "allowed_in": "Raman", "gruneisen_parameter": 1.1, "slope_cm-1_per_GPa": 6.5, "kinetic_energy_and_motion": "O 89%; turns C₂O₄ groups"}, {"frequency_cm-1": 241, "symmetry": "Au", "allowed_in": "infrared", "gruneisen_parameter": 2.12, "slope_cm-1_per_GPa": 12.8, "kinetic_energy_and_motion": "O 68%, C 27%; shifts C₂O₄ groups"}, {"frequency_cm-1": 242, "symmetry": "Bu", "allowed_in": "infrared", "gruneisen_parameter": 0.94, "slope_cm-1_per_GPa": 5.7, "kinetic_energy_and_motion": "O 87%; bends C₂O₄ groups"}, {"frequency_cm-1": 256, "symmetry": "Bg", "allowed_in": "Raman", "gruneisen_parameter": 1.0, "slope_cm-1_per_GPa": 6.4, "kinetic_energy_and_motion": "O 92%; turns C₂O₄ groups"}, {"frequency_cm-1": 266, "symmetry": "Ag", "allowed_in": "Raman", "gruneisen_parameter": 0.82, "slope_cm-1_per_GPa": 5.5, "kinetic_energy_and_motion": "O 93%; turns C₂O₄ groups"}, {"frequency_cm-1": 328, "symmetry": "Bu", "allowed_in": "infrared", "gruneisen_parameter": 0.01, "slope_cm-1_per_GPa": 0.1, "kinetic_energy_and_motion": "Zn 48%, O 38%; stretches Zn–O"}, {"frequency_cm-1": 332, "symmetry": "Au", "allowed_in": "infrared", "gruneisen_parameter": 0.24, "slope_cm-1_per_GPa": 2.0, "kinetic_energy_and_motion": "O 44%, Zn 38%, C 18%"}, {"frequency_cm-1": 477, "symmetry": "Au", "allowed_in": "infrared", "gruneisen_parameter": 0.09, "slope_cm-1_per_GPa": 1.1, "kinetic_energy_and_motion": "O 86%; bends C₂O₄ groups"}, {"frequency_cm-1": 480, "symmetry": "Bu", "allowed_in": "infrared", "gruneisen_parameter": 0.18, "slope_cm-1_per_GPa": 2.2, "kinetic_energy_and_motion": "O 92%; bends C₂O₄ groups"}, {"frequency_cm-1": 520, "symmetry": "Bu", "allowed_in": "infrared", "gruneisen_parameter": 0.16, "slope_cm-1_per_GPa": 2.1, "kinetic_energy_and_motion": "C 72%, O 28%; bends C₂O₄ groups"}, {"frequency_cm-1": 530, "symmetry": "Au", "allowed_in": "infrared", "gruneisen_parameter": 0.29, "slope_cm-1_per_GPa": 3.8, "kinetic_energy_and_motion": "C 64%, O 36%; bends C₂O₄ groups"}, {"frequency_cm-1": 531, "symmetry": "Ag", "allowed_in": "Raman", "gruneisen_parameter": 0.23, "slope_cm-1_per_GPa": 3.1, "kinetic_energy_and_motion": "O 90%; bends C₂O₄ groups"}, {"frequency_cm-1": 577, "symmetry": "Bg", "allowed_in": "Raman", "gruneisen_parameter": 0.44, "slope_cm-1_per_GPa": 6.3, "kinetic_energy_and_motion": "O 89%; bends C₂O₄ groups"}, {"frequency_cm-1": 617, "symmetry": "Ag", "allowed_in": "Raman", "gruneisen_parameter": 0.2, "slope_cm-1_per_GPa": 3.1, "kinetic_energy_and_motion": "O 85%; bends C₂O₄ groups"}, {"frequency_cm-1": 622, "symmetry": "Bg", "allowed_in": "Raman", "gruneisen_parameter": 0.26, "slope_cm-1_per_GPa": 4.1, "kinetic_energy_and_motion": "O 84%, C 16%; bends C₂O₄ groups"}, {"frequency_cm-1": 811, "symmetry": "Au", "allowed_in": "infrared", "gruneisen_parameter": -0.02, "slope_cm-1_per_GPa": -0.4, "kinetic_energy_and_motion": "O 76%, C 22%; bends C₂O₄ groups"}, {"frequency_cm-1": 813, "symmetry": "Bu", "allowed_in": "infrared", "gruneisen_parameter": 0.0, "slope_cm-1_per_GPa": 0.0, "kinetic_energy_and_motion": "O 76%, C 23%; bends C₂O₄ groups"}, {"frequency_cm-1": 820, "symmetry": "Ag", "allowed_in": "Raman", "gruneisen_parameter": -0.18, "slope_cm-1_per_GPa": -3.7, "kinetic_energy_and_motion": "C 89%; bends C₂O₄ groups"}, {"frequency_cm-1": 825, "symmetry": "Bg", "allowed_in": "Raman", "gruneisen_parameter": -0.12, "slope_cm-1_per_GPa": -2.5, "kinetic_energy_and_motion": "C 87%; bends C₂O₄ groups"}, {"frequency_cm-1": 920, "symmetry": "Bg", "allowed_in": "Raman", "gruneisen_parameter": 0.12, "slope_cm-1_per_GPa": 2.7, "kinetic_energy_and_motion": "O 77%, C 23%; stretches C–C"}, {"frequency_cm-1": 922, "symmetry": "Ag", "allowed_in": "Raman", "gruneisen_parameter": 0.14, "slope_cm-1_per_GPa": 3.2, "kinetic_energy_and_motion": "O 77%, C 23%; stretches C–C"}, {"frequency_cm-1": 1349, "symmetry": "Au", "allowed_in": "infrared", "gruneisen_parameter": 0.02, "slope_cm-1_per_GPa": 0.8, "kinetic_energy_and_motion": "O 55%, C 45%; stretches C–O symmetrically"}, {"frequency_cm-1": 1352, "symmetry": "Bu", "allowed_in": "infrared", "gruneisen_parameter": 0.04, "slope_cm-1_per_GPa": 1.3, "kinetic_energy_and_motion": "O 54%, C 46%; stretches C–O symmetrically"}, {"frequency_cm-1": 1474, "symmetry": "Bg", "allowed_in": "Raman", "gruneisen_parameter": 0.08, "slope_cm-1_per_GPa": 3.1, "kinetic_energy_and_motion": "C 67%, O 33%; stretches C–O symmetrically"}, {"frequency_cm-1": 1486, "symmetry": "Ag", "allowed_in": "Raman", "gruneisen_parameter": 0.13, "slope_cm-1_per_GPa": 4.8, "kinetic_energy_and_motion": "C 67%, O 33%; stretches C–O symmetrically"}, {"frequency_cm-1": 1617, "symmetry": "Ag", "allowed_in": "Raman", "gruneisen_parameter": 0.04, "slope_cm-1_per_GPa": 1.4, "kinetic_energy_and_motion": "C 78%, O 22%; stretches C–O antisymmetrically"}, {"frequency_cm-1": 1619, "symmetry": "Bu", "allowed_in": "infrared", "gruneisen_parameter": 0.09, "slope_cm-1_per_GPa": 3.8, "kinetic_energy_and_motion": "C 71%, O 29%; stretches C–O antisymmetrically"}, {"frequency_cm-1": 1628, "symmetry": "Au", "allowed_in": "infrared", "gruneisen_parameter": 0.07, "slope_cm-1_per_GPa": 3.0, "kinetic_energy_and_motion": "C 71%, O 29%; stretches C–O antisymmetrically"}, {"frequency_cm-1": 1635, "symmetry": "Bg", "allowed_in": "Raman", "gruneisen_parameter": 0.06, "slope_cm-1_per_GPa": 2.5, "kinetic_energy_and_motion": "C 77%, O 23%; stretches C–O antisymmetrically"}], "bulk_modulus_GPa": 40, "percent_change_of_axes_for_1_percent_of_volume": {"a": 0.0, "b": 0.69, "c": 0.28}}, "structure": {"cell": {"a": 5.331, "b": 5.118, "c": 6.132, "beta": 119.68}, "sites": [["Zn", "2a", 0, 0, 0], ["C", "4e", 0.4554, 0.1182, 0.9101], ["O", "4e", 0.2015, 0.2029, 0.8223], ["O", "4e", 0.3574, 0.7099, 0.6351]], "relaxed_in": "r²SCAN", "starting_structure": "a calculated one from the Materials Project"}, "ground_state": {"method": "r²SCAN", "program": "dft", "energy_above_hull_meV_per_atom": 81, "magnetic_order": "none"}, "notes_on_the_results": {"notes": ["A separate calculation of its harmonic spectrum, by frozen waves, found no imaginary mode at its own wavevectors."]}, "run_times": {"this_property": ["r²SCAN relaxation in a fixed cell, 7 runs (14 atoms, 294 k-points): from 8 s (1 step) to 15 s (6 steps) on 16 vCPUs (AMD EPYC), summing to 77 s.", "r²SCAN DFPT Γ-point phonons with their ground state, 3 runs (14 atoms, 72 k-points): 18 to 22 s each on 16 vCPUs (AMD EPYC), summing to 62 s.", "Together these used 37 vCPU-minutes."]}}